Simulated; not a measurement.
{"formula": "MgAl10O16", "space_group": "R3m", "property": "Seebeck coefficient against doping and temperature", "of": {"carriers": "holes"}, "method": {"name": "Boltzmann equation at a constant relaxation time, on r²SCAN's bands with spin–orbit coupling", "program": "The DFT code and BoltzTraP2 26.3.1", "known_error": "In our only tests with gaps over 1 eV in r²SCAN, on three oxides and TiCoSb, whose gaps reach 2.2 eV, it fell short of all 14 measured coefficients, typically by a third. Our checks add no k-points between the lines that a note describes, so a value can occasionally be off by several times what they show, above all where many bands cross near an edge, as in a supercell."}, "notes": ["But for a few atoms, the crystal's cell is nearly 2 copies of a smaller one. The smaller cell's bands and phonon branches are folded into this one's zone, so a gap may be direct, or a state or mode lie at Γ, only by that folding.", "Each mass is that of one parabolic band with as many holes and the same conductivity or Seebeck coefficient.", "The values without an axis are for grains of all orientations side by side.", "While one sign of carrier conducts, the coefficient depends on how the relaxation time changes with energy, and not on its length. The second set of values has scattering in proportion to the density of states, which in doped crystals missed measurements by more, nearly always falling short, and sometimes had the wrong sign.", "Doping only moves the Fermi level in the static crystal's bands, which is crude at 10²¹ per cm³. Phonon drag and polarons are left out, and whether the crystal can be so doped or so heated isn't calculated.", "The remaining notes are on the crystal's structure and ground state.", "The gap in r²SCAN is typically 20 to 30% too narrow, by our tests."], "caution": "Some of these results are doubtful; see the notes after them.", "values": {"net_doping_per_cm3": [1e+18, 1e+19, 1e+20, 1e+21], "seebeck_coefficient_microvolt_per_K": {"300 K": [743, 545, 347, 151], "600 K": [785, 586, 387, 186], "900 K": [814, 615, 417, 217]}, "seebeck_coefficient_with_scattering_by_density_of_states_microvolt_per_K": {"300 K": [706, 508, 311, 129], "600 K": [793, 595, 397, 205], "900 K": [831, 632, 434, 238]}, "seebeck_coefficient_by_axis_microvolt_per_K": {"a": {"300 K": [745, 546, 348, 152], "600 K": [783, 584, 385, 183], "900 K": [807, 608, 410, 209]}, "c": {"300 K": [738, 540, 342, 148], "600 K": [792, 593, 395, 196], "900 K": [838, 639, 441, 245]}}, "conductivity_over_relaxation_time_1e18_per_ohm_m_s": {"300 K": [0.0052, 0.052, 0.51, 4.5], "600 K": [0.0032, 0.032, 0.32, 2.9], "900 K": [0.0024, 0.024, 0.23, 2.2]}, "conductivity_over_relaxation_time_by_axis_1e18_per_ohm_m_s": {"a": {"300 K": [0.0062, 0.061, 0.61, 5.3], "600 K": [0.0038, 0.038, 0.37, 3.4], "900 K": [0.0027, 0.027, 0.27, 2.5]}, "c": {"300 K": [0.0034, 0.034, 0.33, 2.8], "600 K": [0.0021, 0.021, 0.21, 1.9], "900 K": [0.0016, 0.016, 0.16, 1.5]}}, "fermi_level_below_the_valence_band_top_eV": {"300 K": [-0.17, -0.11, -0.05, 0.02], "600 K": [-0.39, -0.27, -0.15, -0.03], "900 K": [-0.63, -0.45, -0.27, -0.08]}, "conductivity_mass_in_electron_masses": {"300 K": [5.4, 5.4, 5.5, 6.3], "600 K": [8.8, 8.8, 8.9, 9.9], "900 K": [12, 12, 12, 13]}, "seebeck_mass_in_electron_masses": {"300 K": [6.9, 6.9, 6.9, 6.2], "600 K": [4.8, 4.8, 4.7, 4.2], "900 K": [4.0, 4.0, 4.0, 3.7]}, "highest_power_factor_over_relaxation_time_1e10_W_per_m_K2_s": {"300 K": 11, "600 K": 9.9, "900 K": 10}, "doping_at_that_power_factor_per_cm3": {"300 K": 6e+20, "600 K": 9e+20, "900 K": 1e+21}, "seebeck_coefficient_at_that_power_factor_microvolt_per_K": {"300 K": 190, "600 K": 200, "900 K": 217}, "gap_of_these_bands_eV": 5.54}, "structure": {"cell": {"a": 5.659, "c": 27.115}, "sites": [["Mg", "3a", 0, 0, 0.0002], ["Al", "3a", 0, 0, 0.1186], ["Al", "3a", 0, 0, 0.3121], ["Al", "3a", 0, 0, 0.5], ["Al", "3a", 0, 0, 0.6207], ["Al", "9b", 0.1613, 0.8387, 0.8894], ["Al", "9b", 0.168, 0.832, 0.3964], ["O", "3a", 0, 0, 0.1873], ["O", "3a", 0, 0, 0.4343], ["O", "3a", 0, 0, 0.6873], ["O", "3a", 0, 0, 0.9275], ["O", "9b", 0.1542, 0.8458, 0.2675], ["O", "9b", 0.1654, 0.8346, 0.7625], ["O", "9b", 0.1659, 0.8341, 0.5236], ["O", "9b", 0.1871, 0.8129, 0.0214]], "relaxed_in": "r²SCAN", "starting_structure": "a calculated one from the Materials Project"}, "ground_state": {"method": "r²SCAN", "program": "dft", "energy_above_hull_meV_per_atom": 30, "magnetic_order": "none"}, "notes_on_the_results": {"notes": ["The holes are so heavy that they may hop rather than move in bands, which the calculation assumes.", "The bands have a gap of 5.54 eV, against a gap of 5.54 eV without spin–orbit coupling.", "Within 0.3 eV of their top, the valence bands have maxima at the zone-boundary point k = (0, 0.5, 1) (3 valleys) and at Γ (one valley, 0.12 eV lower). Here k is in the reciprocal axes of the conventional cell. Valleys with a barrier of under 15 meV between them count as one. Where two bands cross, the interpolation can make the crossing look like a valley.", "The sums count the calculated bands' states within 1.2 eV of the band edges, with BoltzTraP2's limit on the Fermi function's argument (fd._FD_XMAX) set to 60. For the second set, our script finds the mean squared velocity at each energy in bins of 0.005 meV, on up to eight randomly shifted k-meshes.", "BoltzTraP2 interpolated the bands from 214 k-points that symmetry leaves distinct, and misses further points near the edges by about 1 meV. The crystal's lattice planes lie up to 9.0 Å apart, so each k-point near a band edge was put on a line of 16 across the zone, at right angles to those planes. As a check, the sums were repeated with lines of half as many, and with a Fourier series that is smoother from one line to the next, each time with other random shifts. That changes the given tables of Seebeck coefficients and conductivities by 1% or less, with a coefficient's size taken as at least 86 μV/K and at most 500.", "The highest power factor is sought among the dopings of 10¹⁷ to 10²¹ per cm³ that give the coefficient the carriers' own sign, and leave the Fermi level within 0.5 eV of the gap. At 900 K it is still rising at one of those limits."]}, "run_times": {"this_property": ["r²SCAN+SOC single point with band energies, 4 runs (27 atoms, 32 k-points): from 18 s (bands at 16 k-points) to 3.3 min (bands at 154 k-points) on 16 vCPUs, summing to 4.7 min.", "BoltzTraP2, band interpolation and Boltzmann transport, 3 runs (27 atoms, 18 bands): from 25 s (150 irreducible k-points) to 26 s (214 irreducible k-points) on 4 vCPUs (AMD EPYC), summing to 76 s.", "BoltzTraP2, band interpolation and search for valleys (27 atoms, 18 bands, 66 irreducible k-points): 3 s on 4 vCPUs (AMD EPYC).", "Together these used 80 vCPU-minutes."]}}